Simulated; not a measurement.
{"formula": "La2Co3Si5", "space_group": "Ibam", "property": "electric field gradients and quadrupole couplings", "method": {"name": "r²SCAN", "program": "dft", "known_error": "In our tests on 74 crystals, none a known magnet or with a U, 83 quadrupole couplings lay typically 10% from the measured ones, but small ones can be far off, and in four salts with nearly degenerate d orbitals Fe's Mössbauer splittings were mostly 1.6 to 3 times too large."}, "notes": ["The gradients are for atoms at rest. Vzz is the tensor's principal value of largest size. A coupling is the size of eQVzz/h, for the isotope's tabulated quadrupole moment Q (Stone, IAEA, INDC(NDS)-0833, 2021). A site's number counts its element's sites in the structure's order.", "The remaining notes are on the crystal's structure and ground state.", "r²SCAN puts the magnetic metals Cr, Fe and Co too low in energy beside many of their compounds, so one that has been made can seem unstable, most of all where that element is among its competing phases.", "r²SCAN can give a metal moments that are too large, or that the real one lacks, and can choose the wrong order."], "caution": "Some of these results are doubtful; see the notes after them.", "structure": {"cell": {"a": 9.73, "b": 11.524, "c": 5.756}, "sites": [["La", "8j", 0.2411, 0.3703, 0], ["Co", "4a", 0, 0, 0.25], ["Co", "8j", 0.114, 0.6336, 0], ["Si", "4b", 0.5, 0, 0.25], ["Si", "8g", 0, 0.2432, 0.25], ["Si", "8j", 0.1427, 0.1069, 0]], "relaxed_in": "r²SCAN", "starting_structure": "a calculated one from the Alexandria database"}, "values": {"sites": {"La": {"Vzz_1e21_V_per_m2": 4.23, "asymmetry": 0.35, "isotope": "139La", "quadrupole_coupling_size_MHz": 21.1, "highest_NQR_line_MHz": 4.46}, "Co1": {"Vzz_1e21_V_per_m2": 6.03, "asymmetry": 0.85, "Vzz_axis": "along b", "isotope": "59Co", "quadrupole_coupling_size_MHz": 61.3, "highest_NQR_line_MHz": 12.1}, "Co2": {"Vzz_1e21_V_per_m2": 1.45, "asymmetry": 0.92, "isotope": "59Co", "quadrupole_coupling_size_MHz": 14.7, "highest_NQR_line_MHz": 2.86}, "Si1": {"Vzz_1e21_V_per_m2": -2.82, "asymmetry": 0.65}, "Si2": {"Vzz_1e21_V_per_m2": -4.53, "asymmetry": 0.31}, "Si3": {"Vzz_1e21_V_per_m2": -3.26, "asymmetry": 0.46}}}, "ground_state": {"method": "r²SCAN", "program": "dft", "energy_above_hull_meV_per_atom": 40, "magnetic_order": "antiferromagnetic", "kind_of_order_is_decided_in_this_method": false}, "notes_on_the_results": {"notes": ["By Löwdin's projections, Co1's d orbitals hold 7.92 electrons, and dxy + dx²−y² − (dxz + dyz)/2 − dz² is +0.13, with z along the axis of Vzz; Co2's d orbitals hold 8.02 electrons, and dxy + dx²−y² − (dxz + dyz)/2 − dz² is +0.06, with z along the axis of Vzz. These counts move charge from anions to cations, so they compare only between sites with like neighbours, and to about 0.03 electron. A positive imbalance makes Vzz more positive, but uneven p orbitals, which aren't counted, often outweigh it.", "At La, Si1, Si2 and Si3, a coarser mesh of k-points may change the gradient by up to a quarter, or by 0.04 × 10²¹ V/m² where it is small.", "The gradients are those of the magnetic state, whose order, uneven filling of the orbitals or slight distortion can give a site a gradient or an asymmetry that the structure's symmetry forbids. Where it makes a site's atoms differ, the largest is given. Vzz runs from −1.41 to +1.45 at Co2. An NQR line leaves out the hyperfine field of that order, which would split it.", "Where the asymmetry is near 1, Vzz's sign and axis say little.", "The remaining notes are on the crystal's structure and ground state.", "The magnetic order is undecided, since the lowest states are too close to rank with confidence."]}, "run_times": {"this_property": ["r²SCAN single point with electric field gradients, 2 runs (40 atoms, spin-polarised): 4.4 min (96 k-points) and 8.0 min (180 k-points) on 16 vCPUs (AMD EPYC).", "r²SCAN single point (40 atoms, 160 k-points, spin-polarised): 8.3 min on 16 vCPUs (AMD EPYC).", "Together these used 5.5 vCPU-hours."]}}